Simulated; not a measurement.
{"formula": "Mn4FeGe3", "space_group": "P-31m", "property": "a calculation that gave no result", "of": {"calculation": "a search for hops in a learned potential", "settings": {"ion": "Mn", "by": "vacancy"}}, "method": {"name": "a search for hops in a learned potential, for the crystal as relaxed in r²SCAN", "program": "UPET 0.3.1, and the DFT code"}, "notes": ["The remaining notes are on the crystal's structure and ground state.", "r²SCAN can give a metal moments that are too large, or that the real one lacks, and can choose the wrong order.", "r²SCAN's large moments on Mn made several metals' volumes over 5% too large in our tests."], "structure": {"cell": {"a": 7.196, "c": 4.946}, "sites": [["Mn", "2c", "1/3", "2/3", 0], ["Mn", "6k", 0.2422, 0, 0.2501], ["Fe", "2d", "1/3", "2/3", 0.5], ["Ge", "6k", 0.3939, 0, 0.7448]], "relaxed_in": "r²SCAN", "starting_structure": "a calculated one from the Materials Project"}, "ground_state": {"method": "r²SCAN", "program": "dft", "energy_above_hull_meV_per_atom": 0, "magnetic_order": "ferromagnetic"}, "notes_on_the_results": {"notes": ["No barrier is given for Mn by vacancies, since the lowest path that was found between Mn's own sites needs a hop of 3.03 Å, while Fe's lie 2.47 Å from them, so that a cycle of jumps through those, which isn't tried, may be lower. So DFT had no sound path to calculate. The search ran in the learned potential PET-OMat, in a supercell of 48 atoms that repeats every 8.7 Å, with the crystal's lattice held. The vacancy and its saddles were then relaxed again in a cell of 288 atoms (15.2 Å), whose energies are given. The vacancy is lowest at Mn2. It is 0.15 eV higher at Mn1. Energies are counted from the vacancy's lowest form. The vacancy's lowest hops are one from Mn2 to Mn2, of 3.02 Å along ⟨1 −1 0⟩, with its saddle at 0.53 eV; one from Mn2 to Mn2, of 3.03 Å along ⟨1 0 −2⟩, at 0.75 eV; one from Mn2 to Mn2, of 3.02 Å along ⟨102⟩, at 0.81 eV; one from Mn2 to Mn2, of 4.27 Å along ⟨1 0 −1⟩, at 1.06 eV; one from Mn2 to Mn2, of 4.27 Å along ⟨101⟩, at 1.12 eV. Of 7 candidate hops, 6 were followed to a saddle. As the potential relaxes them, without DFT, the hops that it followed to a saddle cross the crystal along c at 0.81 eV, which fails a check and may be far off. That figure doesn't count as a value. Every barrier, place, length and energy here, but the perfect crystal's, comes from structures that the learned potential relaxed and DFT didn't. Within one search, any second potential only recalculates the energies, with no atom moved, and its figures aren't given here."]}, "run_times": {"this_calculation": ["The learned potential PET-OMat, relaxations and nudged elastic bands for a vacancy's hops, then single points of the smaller cell in MACE-MPA-0 (47 atoms, at least 6 paths, minima and saddles relaxed again with 287 atoms): 2.2 min on 16 vCPUs (AMD EPYC)."]}}